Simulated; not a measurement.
{"formula": "Co5Pt", "space_group": "Amm2", "property": "orbital make-up of the electronic states", "method": {"name": "r²SCAN, with Löwdin's projections of the states", "program": "our DFT code", "known_error": "In our tests on 61 crystals, our DFT code and VASP agreed within 0.05 eV on a centre and 1 point on a share nine times in ten, but another choice of orbitals often changes a share by 10 to 60% of itself, and typically moves a centre by 0.1 eV, or by 0.3 for an early metal's d and 0.7 for a metal's p."}, "notes": ["Our DFT code projects the states on free atoms' orbitals, made orthogonal by Löwdin's method, and our own script averages over energy, so counts and shares are approximate.", "A shell's centre is the mean energy of the middle 80% of its filled states, over all its element's atoms, and its marks are the means around their 10% and 90% points. Its count includes its share of the bonds, so a formally empty shell has one too.", "Energies are from the Fermi level, and states are counted down to −12 eV. A shell may have gaps between its marks, so its centre is a mean and needn't be a level. Weight in a distant band can pull a mark far out, and the centre too.", "Densities of states are of both spins, and are converged to about 5%, except beside narrow peaks and in dips. Those at the Fermi level are averaged over about 0.1 eV, so beside a steep edge they take in its tail.", "The rest of the states lies in shells that aren't named, such as most elements' outer s, or in no orbital, as between the atoms. Most metals' empty p shells aren't projected on, so their neighbours' counts and shares take in part of that weight.", "These states are calculated without spin–orbit coupling, which would split Pt 5d.", "The remaining notes are on the crystal's structure and ground state.", "r²SCAN puts the magnetic metals Cr, Fe and Co too low in energy beside many of their compounds, so one that has been made can seem unstable, most of all where that element is among its competing phases.", "r²SCAN can give a metal moments that are too large, or that the real one lacks, and can choose the wrong order."], "caution": "The crystal's structure or ground state is in some doubt; see the notes after the results.", "values": {"filled_shells": {"Co 3d": {"electrons_per_atom": 7.7, "centre_eV": -2.72, "lower_mark_eV": -5.0, "upper_mark_eV": -0.8}, "Pt 5d": {"electrons_per_atom": 9.0, "centre_eV": -4.32, "lower_mark_eV": -6.5, "upper_mark_eV": -1.4}}, "states_at_the_fermi_level_per_eV_per_atom": 0.79, "mean_states_per_eV_per_atom_in_ranges_from_the_fermi_level": {"−1.5 to 0 eV": 1.19, "−0.3 to 0 eV": 0.79, "0 to 0.3 eV": 0.77, "0 to 1.5 eV": 1.13}, "shares_at_the_fermi_level_percent": {"Co 3d": 81, "Pt 5d": 6, "the rest": 12}, "states_at_the_fermi_level_per_eV_per_atom_of_its_element": {"Co 3d": 0.77, "Pt 5d": 0.31}}, "structure": {"cell": {"a": 4.083, "b": 2.604, "c": 13.111}, "sites": [["Co", "2a", 0, 0, 0], ["Co", "2a", 0, 0, 0.3186], ["Co", "2a", 0, 0, 0.6589], ["Co", "2b", 0.5, 0, 0.2066], ["Co", "2b", 0.5, 0, 0.5507], ["Pt", "2b", 0.5, 0, 0.8791]], "relaxed_in": "r²SCAN", "starting_structure": "a calculated one from the Alexandria database"}, "ground_state": {"method": "r²SCAN", "program": "our DFT code", "energy_above_hull_meV_per_atom": 66, "magnetic_order": "ferromagnetic"}, "notes_on_the_results": {"notes": ["Within 1.5 eV of the Fermi level the density of states, per eV and atom and averaged over about 0.1 eV, is highest (1.94) at +1.20 eV. It stays above half of that from +0.68 to +1.43 eV. Within 1.5 eV of the Fermi level it is lowest (0.62) at the upper end of that range.", "The remaining notes are on the crystal's structure and ground state.", "Another structure of this formula, one from Alexandria in space group P-62m, lies 20 meV per atom below the crystal."]}, "run_times": {"this_property": ["Our DFT code, r²SCAN single point with density of states (6 atoms, 1,764 k-points, 10,816-point k-mesh for the density of states, spin-polarised): 2.4 min on 16 vCPUs (AMD EPYC)."]}}